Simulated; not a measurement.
{"formula": "Sr2CoN2", "space_group": "I4/mmm", "property": "effective masses", "method": {"name": "r²SCAN without spin–orbit coupling or phonons, as the bare bands' conductivity masses, averaged over each edge's carriers at 300 K", "program": "The DFT code and BoltzTraP2 26.3.1", "known_error": "We have no test on magnets or on bands as narrow as its electrons', whose masses depend strongly on the functional, and whose real carriers often hop as small polarons."}, "notes": ["A carrier's mass is the harmonic mean over directions.", "The distance to the next band is the least at one k-point, among the states within 0.1 eV of the edge.", "The masses are averaged over magnetic domains.", "The moments are held in their order, which a real crystal may have lost at 300 K. Another order, even of nearly the same energy, can halve or double a heavy mass.", "The remaining notes are on the crystal's structure and ground state.", "r²SCAN can choose the wrong magnetic order, or give one to a crystal that really has none."], "caution": "Some of these results are doubtful; see the notes after them.", "structure": {"cell": {"a": 3.829, "c": 12.648}, "sites": [["Sr", "4e", 0, 0, 0.3484], ["Co", "2a", 0, 0, 0], ["N", "4e", 0, 0, 0.1402]], "relaxed_in": "r²SCAN", "starting_structure": "a calculated one from the Materials Project"}, "values": {"electron_mass_mₑ": 5.8, "electron_masses_by_direction_mₑ": {"in the ab plane": 4.1, "along c": 34}, "electron_density_of_states_mass_mₑ": 7.8, "effective_density_of_conduction_states_at_300_K_per_cm3": 5.5e+20, "distance_to_the_next_conduction_band_of_its_spin_eV": 0.87, "hole_mass_mₑ": 1.1, "hole_masses_by_direction_mₑ": {"in the ab plane": 0.73, "along c": 36}, "hole_density_of_states_mass_mₑ": 2.7, "effective_density_of_valence_states_at_300_K_per_cm3": 1.1e+20, "distance_to_the_next_valence_band_of_its_spin_eV": 0.15}, "ground_state": {"method": "r²SCAN", "program": "dft", "energy_above_hull_meV_per_atom": 0, "magnetic_order": "antiferromagnetic"}, "notes_on_the_results": {"notes": ["The gap of these bands, 0.70 eV, is well under HSE06's, 2.27, but HSE06 can overstate the gaps of such compounds, so either may be the nearer.", "The magnetic cell is twice as large as the crystal's primitive cell. That folds the bands, so the next band can be the same one, brought from another wavevector.", "The remaining notes are on the crystal's structure and ground state.", "Without a U, the gap in r²SCAN of a compound with moments on an open d shell can be several times too narrow."]}, "run_times": {"this_property": ["r²SCAN single point with band energies, 6 runs (10 atoms, 225 k-points, spin-polarised): from 8 s (bands at 1 k-point) to 23 s (bands at 294 k-points) on 16 vCPUs (AMD EPYC), summing to 98 s.", "BoltzTraP2, band interpolation and Boltzmann transport (10 atoms, 8 bands, 608 irreducible k-points): 9 s on 4 vCPUs (AMD EPYC).", "Together these used 27 vCPU-minutes."]}}